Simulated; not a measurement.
{"formula": "TiCoSb", "space_group": "F-43m", "property": "the elastic constants, and the bulk, shear and Young's moduli", "method": {"name": "small strains, starting from the crystal as relaxed in BLYP", "program": "our DFT code", "run_in": "BLYP", "as_run": ["Our DFT code strained the relaxed crystal, in BLYP."], "in_general": "The cell is strained slightly along each independent direction, its atoms are relaxed, and the elastic constants are read from the stresses, in the ground state's own method and magnetic order. The moduli are Hill's means for a dense polycrystal at 0 K. They say how a perfect crystal gives at first, and nothing of when it yields or breaks. Our DFT code, VASP or ABINIT gives the forces and stresses, and our own scripts fit the constants to them. Outside our DFT code they also relax the atoms, and they correct VASP's stress for its cutoff."}, "notes": ["Our DFT code strained the relaxed crystal, in BLYP."], "structure": {"cell": {"a": 5.979}, "sites": [["Ti", "4a", 0, 0, 0], ["Co", "4c", 0.25, 0.25, 0.25], ["Sb", "4b", 0.5, 0.5, 0.5]], "relaxed_in": "BLYP", "starting_structure": "a calculated one from the Materials Project"}, "values": {"bulk_modulus_in_GPa": 124, "shear_modulus_in_GPa": 65, "Young's_modulus_in_GPa": 165}, "notes_on_the_results": {"notes": ["Elastic constants in GPa (atoms relaxed under strains of about 1%): C₁₁ = 224, C₁₂ = 73.3, C₄₄ = 58.3.", "A polycrystal, by Hill's mean: bulk modulus 124 GPa, shear modulus 64.7 GPa, Young's modulus 165 GPa, Poisson's ratio 0.28."]}, "run_times": {"this_calculation": ["Our DFT code, BLYP relaxation in a fixed cell for the elastic constants, 2 runs (3 atoms, 7×7×7 k-mesh, 3 steps): 7 s each on 4 vCPUs (AMD EPYC)."]}}